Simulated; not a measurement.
{"formula": "Ta3SBr7", "space_group": "Cm", "property": "point defect", "of": {"defect": "Te on Br's site", "site": ["Br", "2a", 0.4367, 0, 0.2709]}, "method": {"name": "r²SCAN+rVV10 supercell at one k-point, searched from several starting structures in PBEsol, corrected for its size, and set against HSE06's band edges", "program": "VASP 6.6.1, with our DFT code for the band edges and the permittivity, our DFT code for the search for higher spins, and pydefect 0.10.1 for the correction", "known_error": "Twenty-four acceptors' levels were 0.26 eV from measured ones on average, and mostly too deep; formation energies were 0.5 eV off for Schottky and Frenkel pairs, nearly all in halides, and a like calculation of neutral oxygen vacancies was 0.8 eV off."}, "notes": ["Charges from +1 to −1 were calculated, in a supercell of 55 atoms whose images lie 11.3 Å apart. There, at one mean-value k-point, away from Γ, VASP relaxed ten defect structures with PBEsol, and then, with r²SCAN+rVV10, the best at each charge that the defect held. A relaxation stops, often at its first step in the second functional, once it is predicted to gain under 4 meV more in the first or 8 meV in the second, and that gain is counted. One that runs out of steps may have up to 50 meV left. The size correction (after Kumagai and Oba) uses a static permittivity of 4.7 to 8.7 by axis. Of three sites it is on the one that is lowest at a charge of −1, by 0.02 and 0.29 eV in PBEsol. Its other charges were started only there, and on another site its levels may differ. Of the five sites that Br has, only three were calculated.", "Only the nearest neighbours are listed, so longer bonds may be left out."], "caution": "Some of these results are doubtful; see the notes after them.", "values": {"host_band_gap_eV": 1.58, "stable_charges": null, "transition_levels": [{"charges": "+1/0", "above_valence_band_eV": null, "below_conduction_band_eV": null}, {"charges": "0/-1", "above_valence_band_eV": 0.93, "below_conduction_band_eV": 0.65}], "formation_energy_with_fermi_level_at_valence_band_top_eV": {"+1": null, "0": 0.56, "-1": 1.49}, "formation_energy_with_fermi_level_in_mid_gap_eV": 0.56, "growth_for_these_energies": {"favours_the_defect": "most", "chemical_potentials_from_elements_at_0_K_eV": {"Te": -0.13, "Br": -1.08}, "in_equilibrium_with": ["Br₂ gas at 1000 K and 1 bar", "solid Ta₃S₅ (structure by analogy)", "solid TaTe₂ from the Materials Project"]}, "unpaired_electrons": {"+1": null, "0": 1, "-1": 0}, "capture_of_a_carrier": {"charge_before": -1, "captures": "hole", "zero_phonon_line_eV": 0.93, "relaxation_energy_eV": 0.19, "mean_phonon_energy_meV": 26, "huang_rhys_factor": null, "classical_barrier_to_nonradiative_capture_eV": null, "emission_peak_if_radiative_eV": 0.74, "emission_width_at_300_K_eV": 0.24}}, "structure": {"cell": {"a": 12.271, "b": 7.081, "c": 8.775, "beta": 133.88}, "sites": [["Ta", "2a", 0, 0, 0], ["Ta", "4b", 0.2015, 0.2007, 0.0014], ["S", "2a", -0.0016, 0, 0.7253], ["Br", "2a", 0.4367, 0, 0.2709], ["Br", "2a", 0.5209, 0, 0.7766], ["Br", "2a", 0.91, 0, 0.2203], ["Br", "4b", 0.1819, 0.2534, 0.2686], ["Br", "4b", 0.2736, 0.2463, 0.7758]], "relaxed_in": "r²SCAN+rVV10", "starting_structure": "a calculated one from the Materials Project"}, "ground_state": {"method": "r²SCAN+rVV10", "program": "our DFT code", "energy_above_hull_meV_per_atom": 0, "magnetic_order": "none"}, "notes_on_the_results": {"notes": ["Aligned by the mean electrostatic potential, HSE06's valence-band top lies 0.31 eV below r²SCAN+rVV10's, and its conduction-band bottom 0.28 eV above r²SCAN+rVV10's, whose gap is 0.99 eV with the supercell's settings. These values leave out spin–orbit coupling, which hardly changes the ground state's gap. Unless it is said below, a deep level stays put while those edges move, so its depth changes by that edge's shift.", "At a charge of −1, it has 2 Ta at 2.63 Å, where Br had 2 Ta at 2.55 Å. At a charge of 0, with one unpaired electron and 78% of the atoms' spin on two Ta, it has 2 Ta at 2.64 Å, where Br had 2 Ta at 2.55 Å. At a charge of +1, it has 2 Ta at 2.66 Å, where Br had 2 Ta at 2.55 Å.", "Where a closed shell's last filled and first empty orbitals lay close in energy and were at least partly localised, our DFT code relaxed it in r²SCAN+rVV10 both without spin and as a triplet. For the charge of +1, where they lay 0.11 eV apart, the triplet puts a hole into the valence band, and so isn't counted as a state of the defect; its total energy is 0.10 eV lower than the closed shell's. With the true, wider gap the defect might hold such a triplet, so the spin at +1 is unsure in r²SCAN+rVV10. No state with opposed spins and no net moment was sought.", "At a charge of −1 the defect can capture a hole from the valence-band top, which frees 0.93 eV. The atoms then move, by 1.9 amu^½ Å in mass-weighted distance, and give 0.19 eV to phonons, so the emission peaks at 0.74 eV. Of that relaxation, 0.05 eV is the correction for the cell's size, mostly for the ions' polarisation beyond it. The motion and its forces are only those within the cell. By the forces that set off that motion, the phonons' mean energy is 26 meV. That makes the band 0.17 eV wide at half its height in the cold, and 0.24 eV at 300 K. The classical barrier to capture and the Huang–Rhys factor are too sensitive to the small forces that were left on the initial structure to be given. Any error in HSE06's gap passes into these energies. Stiff modes rule the phonons' mean energy, so a Huang–Rhys factor made from it would be a lower bound. In our tests in GaN, this method's emission peaks were 0.15 to 0.9 eV too low.", "This method gives each carrier all of its band edge's move from r²SCAN to HSE06, or none of it, though a carrier may really take a part. Carriers that several atoms near the defect share are given none, which may leave the calculated state too low at a charge of +1 and 0. So the energy at a charge of +1 turns on that, and isn't settled. That leaves the list of stable charges and the level (+1/0) unsettled.", "These numbers aren't settled, and are only for information. The charges that came out stable are +1, 0 and −1. With the Fermi level at the valence-band top, the formation energy came out at 0.52 eV at a charge of +1. Counted from the valence-band top, the runs put the level (+1/0) at 0.04 eV.", "Br₂ is taken as no richer than at 1000 K and 1 bar, and all else is at 0 K. With the Fermi level less than 0.09 eV below the conduction-band bottom its energy is below zero, so it would form until it had pushed the Fermi level back.", "The remaining notes are on the crystal's structure and ground state.", "At its size, the gap in r²SCAN+rVV10 is typically 20 to 40% too narrow, by our tests, and can be under half the real one."]}, "run_times": {"this_property": ["Our DFT code, r²SCAN single point, 2 runs (11 atoms): 7 s (32 k-points) and 19 s (162 k-points) on 4 vCPUs (AMD EPYC).", "Our DFT code, r²SCAN single point with band energies (11 atoms, 32 k-points, bands at 77 k-points): 11 s on 16 vCPUs (AMD EPYC).", "Our DFT code, r²SCAN single point with band energies, 2 runs (11 atoms, 32 k-points): 10 s (bands at 15 k-points) and 14 s (bands at 31 k-points) on 4 vCPUs (AMD EPYC).", "Our DFT code, HSE06 single point with band energies (11 atoms, 4×4×4 k-mesh, bands at 3 k-points): 2.9 min on 16 vCPUs (Intel Xeon).", "Our DFT code, r²SCAN single point with band energies (11 atoms, 4×4×4 k-mesh, bands at 4 k-points): 16 s on 4 vCPUs (Intel Xeon).", "Our DFT code, r²SCAN DFPT Γ-point phonons, permittivity and Born charges with their ground state (11 atoms, 100 k-points, further k-points of its own for the field's response): 1.9 min on 16 vCPUs (Intel Xeon).", "pydefect, finite-size charge corrections, 12 runs: 2 to 4 s each on 4 vCPUs, summing to 36 s.", "Our DFT code, r²SCAN+rVV10 relaxation of a supercell's atoms, to compare its spins, 2 runs (55 atoms, 1 k-point): 1.9 min (2 steps) and 6.5 min (spin-polarised, 4 steps) on 4 vCPUs (Intel Xeon).", "Its runs, timed or not, include those on the perfect crystal, and any on an element, but not those behind its hull of competing phases."]}}